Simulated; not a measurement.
{"formula": "As2O5", "space_group": "P2_12_12_1", "property": "relaxed structure and ground state", "method": {"name": "r²SCANh", "program": "dft", "in_general": "The crystal is relaxed with density functional theory in a plane-wave PAW code, using r²SCANh, a hybrid of r²SCAN with a tenth of exact exchange, with spin. DFT starts from a learned potential's guess (PET-MAD or PET-OMat) where that lies near the starting structure, and from the starting structure too where the guess goes far. A few collinear magnetic orders are tried wherever a moment survives, and the relaxation keeps the starting symmetry unless such an order lowers it. All this is at 0 K, for perfectly ordered crystals, without zero-point energy, spin–orbit coupling, a Hubbard U or long-range dispersion forces. Here r²SCAN relaxes each crystal first and searches its magnetic orders. r²SCANh then relaxes it again on a coarser k-mesh, and its energy is corrected to the usual mesh by the change that r²SCAN shows between the two. That leaves an error of about 2 meV per atom in an insulator, and up to 20 in a metal. Where both functionals give a crystal no moments and a gap of over 0.15 eV, and r²SCAN shows that the coarser mesh displaces its structure, that is corrected in the same way."}, "values": {"volume_Å3_per_atom": 12.11, "density_g_per_cm3": 4.5, "formation_energy_eV_per_atom": -1.215, "band_gap_eV": 3.61, "least_direct_gap_eV": 3.61, "magnetic_order": "none"}, "structure": {"cell": {"a": 4.628, "b": 8.45, "c": 8.667}, "sites": [["As", "4a", 0.1149, 0.0325, 0.2839], ["As", "4a", 0.1218, 0.6528, 0.9019], ["O", "4a", 0.0479, 0.0054, 0.4741], ["O", "4a", 0.0962, 0.3154, 0.5395], ["O", "4a", 0.1408, 0.1086, 0.7521], ["O", "4a", 0.1763, 0.5193, 0.3298], ["O", "4a", 0.2127, 0.2228, 0.253]], "relaxed_in": "r²SCANh", "starting_structure": "a measured one from the Crystallography Open Database", "before_relaxation": {"space_group": "P2_12_12_1", "cell": {"a": 4.626, "b": 8.45, "c": 8.646}, "sites": [["As", "4a", 0.116, 0.0326, 0.2836], ["As", "4a", 0.1216, 0.6525, 0.9015], ["O", "4a", 0.05, 0.0061, 0.4743], ["O", "4a", 0.0951, 0.3166, 0.5403], ["O", "4a", 0.1329, 0.1061, 0.7547], ["O", "4a", 0.1683, 0.5155, 0.3324], ["O", "4a", 0.2112, 0.2257, 0.251]]}}, "measured": ["Measured at an unlisted temperature: a = 4.626 Å, b = 8.450 Å and c = 8.646 Å (Jansen, Angewandte Chemie, 1977; COD 9012846). The relaxed volume is 0.3% larger. In the measured cell, the relaxed fractional coordinates put every atom within 0.06 Å of its measured place."], "notes_on_the_results": {"notes": ["Relaxed As₂O₅: space group P2_12_12_1, 28 atoms in the primitive cell, 12.11 Å³ per atom, 4.50 g/cm³", "Neighbours: As1 has 4 O (2 at 1.67 and 2 at 1.69 Å) [AsO₄ tetrahedron, angles 101 to 118°]. As2 has 6 O at 1.78 to 1.84 Å [AsO₆ octahedron, angles 83 to 97°]. O1, O2, O3, O4 and O5 have 2 As at 1.67 to 1.84 Å (123 to 136° apart).", "Formation energy: −1.215 eV per atom, from grey As (space group R-3m) and O₂ molecules.", "Magnetism: no moments.", "r²SCAN had relaxed the crystal to 12.24 Å³ per atom.", "Band gap (r²SCANh): 3.61 eV, direct, at Γ. On this structure r²SCAN's gap is 2.66 eV, and direct."]}, "run_times": {"this_calculation": ["r²SCAN single point, 3 runs (28 atoms): from 12 s to 33 s (both of those: 108 k-points) on 16 vCPUs, summing to 59 s.", "r²SCAN single point (28 atoms, 16 k-points): 11 s on 4 vCPUs (AMD EPYC).", "r²SCAN relaxation (28 atoms, 45 k-points, 6 steps): 14 s on 16 vCPUs (AMD EPYC).", "r²SCANh relaxation (28 atoms, 16 k-points, 6 steps): 47 s on 16 vCPUs (AMD EPYC).", "r²SCAN single point with band energies (28 atoms, 45 k-points, bands at 52 k-points): 15 s on 16 vCPUs (AMD EPYC).", "r²SCAN single point with band energies (28 atoms, 45 k-points, bands at 4 k-points): 32 s on 4 vCPUs (AMD EPYC).", "r²SCANh single point (28 atoms, 45 k-points): 26 s on 16 vCPUs (AMD EPYC).", "Together these used 46 vCPU-minutes."]}}